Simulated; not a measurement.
{"formula": "Cu3Mn2F12·12H2O", "space_group": "P-1", "property": "refractive index and optical absorption", "method": {"name": "r²SCAN+U by independent particles, moved to HSE06's gap, without excitons, local fields, phonons or spin–orbit coupling", "program": "dft", "known_error": "We have no test on magnets, and in our tests on 54 other crystals with direct gaps over 1.2 eV, it missed the refractive index measured below the gap by 3% on average."}, "notes": ["The onsets share the error of HSE06's gap. In our tests on 44 magnetic insulators of 3d metals, HSE06 missed the measured gap, mostly an edge of absorption, by 0.7 eV on average, and was usually too wide.", "The remaining notes are on the crystal's structure and ground state.", "r²SCAN+U can choose the wrong magnetic order, or give one to a crystal that really has none."], "caution": "Some of these results are doubtful; see the notes after them.", "values": {"refractive_index_at_long_wavelengths": 1.5, "electronic_permittivity": 2.26, "refractive_index_at_589_nm": 1.52, "refractive_index_at_589_nm_by_polarisation": {"at 30° from b": 1.49, "at 31° from c": 1.5, "at 5° from a": 1.57}, "birefringence_at_long_wavelengths": 0.068, "birefringence_at_589_nm": 0.081, "abbe_number": 40, "onset_of_direct_absorption_at_1_per_μm_eV": 3.93, "onset_above_band_gap_eV": 0.23, "onset_of_direct_absorption_at_10_per_μm_eV": 3.98, "direct_absorption_at_589_nm_per_μm": 0, "efficiency_of_an_ideal_solar_cell_0.5_μm_thick_by_direct_absorption_percent": 0.1}, "structure": {"cell": {"a": 7.455, "b": 7.535, "c": 8.091, "alpha": 89.66, "beta": 88.44, "gamma": 86.76}, "sites": [["Cu", "1a", 0, 0, 0], ["Cu", "1e", 0.5, 0.5, 0], ["Cu", "1f", 0.5, 0, 0.5], ["Mn", "1d", 0.5, 0, 0], ["Mn", "1g", 0, 0.5, 0.5], ["O", "2i", 0.0341, 0.2321, 0.1033], ["O", "2i", 0.0749, 0.0995, 0.7856], ["O", "2i", 0.2481, 0.966, 0.4496], ["O", "2i", 0.2561, 0.5142, 0.9071], ["O", "2i", 0.425, 0.5964, 0.2144], ["O", "2i", 0.4815, 0.2431, 0.4144], ["H", "2i", 0.0168, 0.2153, 0.7585], ["H", "2i", 0.022, 0.2261, 0.2272], ["H", "2i", 0.1571, 0.2657, 0.0802], ["H", "2i", 0.2067, 0.1098, 0.7755], ["H", "2i", 0.1649, 0.0712, 0.4392], ["H", "2i", 0.1801, 0.8796, 0.5126], ["H", "2i", 0.1677, 0.6118, 0.9316], ["H", "2i", 0.2573, 0.499, 0.7868], ["H", "2i", 0.2957, 0.6013, 0.2433], ["H", "2i", 0.3968, 0.3269, 0.4724], ["H", "2i", 0.4506, 0.2452, 0.2968], ["H", "2i", 0.4687, 0.7168, 0.2278], ["F", "2i", 0.0039, 0.235, 0.4128], ["F", "2i", 0.0873, 0.582, 0.2941], ["F", "2i", 0.2305, 0.4553, 0.5755], ["F", "2i", 0.2834, 0.902, 0.0274], ["F", "2i", 0.4029, 0.2217, 0.1009], ["F", "2i", 0.4218, 0.1033, 0.7707]], "relaxed_in": "r²SCAN+U (U = 1.7 eV on Mn)", "starting_structure": "a measured one from the Crystallography Open Database"}, "ground_state": {"method": "r²SCAN+U", "program": "dft", "energy_above_hull_meV_per_atom": 0, "magnetic_order": "ferrimagnetic", "kind_of_order_is_decided_in_this_method": false}, "notes_on_the_results": {"notes": ["Every transition is moved up by 2.29 eV, which makes the least direct gap 3.73 eV, as in HSE06. The band gap in HSE06 is 3.70 eV, and without phonons nothing is absorbed between the two.", "The transition across r²SCAN+U's least direct gap, at Γ, is forbidden or nearly so: its Kane energy 2|p|²/m is under 0.01 eV. No transition at that point up to 3.0 eV higher has a mean Kane energy of 1 eV.", "Some polarisation reaches 1 per μm at 3.91 eV, and each has done so by 4.38 eV. But they don't all reach it at once until 5.92 eV.", "Up to 11 eV, the mean ε₂, smoothed, has 5 peaks, of which the lowest in energy and the most prominent are 0.75 at 4.1 eV, 0.78 at 7.5 eV, 1.3 at 8.6 eV and 1.1 at 9.5 eV.", "The shift exceeds the gap that it corrects, so the strength of the absorption near the edge is uncertain. Where that absorption is strong, the index is uncertain too, even at long wavelengths. In a magnet one shift for all transitions is crude, and those within an ion's own shell, which colour many such crystals, are missing.", "The remaining notes are on the crystal's structure and ground state.", "The magnetic order is undecided, since the lowest states are too close to rank with confidence.", "The gap depends on the order: in r²SCAN+U and on the same k-points, another state, with opposed spins and no net moment, has a gap that is 0.10 eV wider.", "The crystal has moments on Cu, which has no U, and in our tests on such compounds the gap in r²SCAN+U was typically a third of HSE06's."]}, "run_times": {"this_property": ["HSE06 single point with band energies (53 atoms, 16 k-points, bands at 1 k-point, spin-polarised): 1.9 min on 16 vCPUs (AMD EPYC).", "r²SCAN+U single point with independent-particle optics, 2 runs (53 atoms, 90 k-points, spin-polarised): 3.1 min (1 k-point for the optics, 72 empty bands) and 63 min (128 empty bands) on 16 vCPUs (AMD EPYC).", "Together these used 18 vCPU-hours."]}}